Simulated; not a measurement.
{"material": "ZrO2, as a (111) film at -3% biaxial strain", "series": ["Fluorite oxides, in a cell of 32 formula units, as a (111) film at -3% strain: the host changes", "ZrO2, in a cell of 32 formula units, as a film at -3% strain: the film's plane changes", "ZrO2, in a cell of 32 formula units, as a (111) film: the strain changes"], "method": "Plane-wave PAW DFT in our DFT code, with static nuclei, in a neutral periodic cell of 32 formula units, Zr32O64. Structures were searched with the learned potential PET-MAD, which also proposed the steps, and relaxed on r²SCAN+rVV10's forces at the k-point (¼, ¼, ¼). Values in r²SCAN, PBEsol and LDA are each relaxed again in that functional, on its own lattice, and HSE06's are single points on the r²SCAN+rVV10 structures. Energies, gaps and charges are taken on four k-points that include Γ, after a search for lower electronic states, which also tries spin in the main method, and in the others if the gap is narrow. A gap is between the last filled and the first empty level there, a defect's included. The smooth cutoff is centred at 570 eV, or 510 eV in HSE06. The film is a bulk cell with no surfaces, whose plane is held at this strain from the same composition's stress-free polar phase (positive is tensile). It can stretch and shear out of that plane. The polar phase's long axis is a, its polar and spacer layers alternate along b, and its polar axis is c. Space groups are those of the pure oxides. Each phase was tested for a plateau by relaxing its atoms further, towards 0.001 eV/Å, and then its cell if they moved, and any fall of over 0.5 meV per formula unit was kept. Coordinations are Hoppe's effective ones, with their weighted bond lengths. Each rival phase is clamped to the same plane, in the lowest of the orientations that fit it best. The polar phase has the film's named orientation, and is listed again in its own lowest one, which is the fair match for its rivals. Lattices are in the first one's axes. The other methods keep the main one's orientations, which needn't be their lowest, as the functionals differ in how far they favour a denser one. A phase that wasn't found may last in an orientation that fits less well. Two cells' levels are lined up by the mean electrostatic potential at their O atoms. There is no vibrational, surface or interface energy.", "known_errors": ["The checks against measurements give mean differences, for r²SCAN+rVV10 unless another method is named. Our marks were set beforehand. A value's is in brackets, and changes between compositions or stresses have to be within 50% of their size, with 80% going the right way.", "The polar phase's lattice constants, against measured ones of HfO2 with Ce, Y or Zr and of ZrO2: 0.6% off on 16 values (mark 1%). This met our marks.", "The HSE06 gap, against a film of Hf0.5Zr0.5O2: 6% too high on 1 value (mark 10%). This met our marks.", "The tetragonal phase's energy over the monoclinic's at 0 K, against the heats of that change in hot HfO2 and ZrO2: 28% too high on 2 values (mark 30%); the change is 98% off. This missed our marks.", "Whether the dopants with which one lab found a high remanent polarisation (Y, La, Sr, Ba, Nd, Sm and Er) favour polar over monoclinic HfO2, at 6.25%, more than those with a low one (Al, Ga, In, Mg, Co and Ni): 42 of 42 pairs go the right way. This met our marks. The order within either group wasn't tested.", "Which way HfO2's phases move with more Y, Sr, Ba, Mg or Ce, against experiment: 5 of 6 go the right way. This met our marks. The wrong one is Mg's.", "Other dopants weren't checked, nor the effects of vacancies or strain.", "VASP's r²SCAN+rVV10 differs by 6% on 23 energies (of 36 meV per formula unit on average).", "In undoped crystals, on 33 energies (of 47 meV per formula unit on average), the differences from the RPA are 6% for r²SCAN+rVV10, 33% for r²SCAN, 13% for PBEsol, 35% for LDA and 50% for HSE06.", "A doped cell's stress-free phases are searched twice, the second time harder. So a lower form may remain.", "Another quasi-random arrangement of the dopants changed 84 energies between phases by 24% on average, and 28 meV per formula unit at most."], "doubts": ["Some of these results are doubtful; see the notes after them."], "energy_over_the_polar_phase_meV_per_formula_unit": {"monoclinic (P2₁/c)": {"r²SCAN+rVV10": 10.6, "LDA": 13.6, "HSE06": -9.3, "methods_agree_on_the_sign": "no among these, but there is no value in r²SCAN and PBEsol"}, "antipolar orthorhombic (Pbca)": {"r²SCAN+rVV10": -23.8, "r²SCAN": -20.1, "PBEsol": -20.0, "LDA": -21.9, "HSE06": -17.7, "methods_agree_on_the_sign": "yes"}, "tetragonal (P4₂/nmc)": {"r²SCAN+rVV10": -32.5, "r²SCAN": -43.3, "PBEsol": -40.7, "LDA": -35.5, "HSE06": -47.2, "methods_agree_on_the_sign": "yes"}, "best-oriented polar": {"r²SCAN+rVV10": -0.8, "r²SCAN": -0.8, "PBEsol": -0.7, "LDA": -0.6, "HSE06": -0.7, "methods_agree_on_the_sign": "too close to tell"}}, "lowest_of_these": {"r²SCAN+rVV10": "tetragonal", "r²SCAN": "tetragonal", "PBEsol": "tetragonal", "LDA": "tetragonal", "HSE06": "tetragonal"}, "changes": {"from": "ZrO2, as a (111) film at 0% biaxial strain", "the monoclinic (P2₁/c) phase's energy over that of the polar phase in the film's named orientation, in meV per formula unit": {"methods_agree_on_the_sign": "yes among these, but there is no value in r²SCAN and PBEsol", "note": "In the other case a cell that this rests on has partly collapsed towards another phase or variant."}, "the antipolar orthorhombic (Pbca) phase's energy over that of the polar phase in the film's named orientation, in meV per formula unit": {"r²SCAN+rVV10": -10.6, "r²SCAN": -10.9, "PBEsol": -9.4, "LDA": -9.2, "HSE06": -11.3, "methods_agree_on_the_sign": "yes"}, "the tetragonal (P4₂/nmc) phase's energy over that of the polar phase in the film's named orientation, in meV per formula unit": {"r²SCAN+rVV10": -60.3, "r²SCAN": -74.3, "PBEsol": -67.8, "LDA": -48.1, "HSE06": -79.7, "methods_agree_on_the_sign": "yes"}, "the best-oriented polar phase's energy over that of the polar phase in the film's named orientation, in meV per formula unit": {"r²SCAN+rVV10": -0.8, "r²SCAN": -0.8, "PBEsol": -0.7, "LDA": -0.6, "HSE06": -0.7, "methods_agree_on_the_sign": "too close to tell"}, "the polar phase's gap, in eV": {"r²SCAN+rVV10": 0.06, "r²SCAN": 0.05, "PBEsol": 0.04, "LDA": 0.05, "HSE06": 0.06, "methods_agree_on_the_sign": "yes"}, "the polar phase's last filled and first empty levels, in eV": {"HSE06": [0.0, 0.07]}}, "phases": {"polar orthorhombic (Pca2₁)": {"search": "PET-MAD relaxed 1 start, of which 1 kept this phase, and r²SCAN+rVV10 refined 1.", "r²SCAN+rVV10": {"a_b_c_A": [5.199, 5.01, 5.034], "angles_deg": [87.7, 87.9, 87.9], "volume_per_cation_site_A3": 32.71, "by_element": {"Zr": {"coordination": 6.7, "bond_A": 2.124, "bader_charge_e": 2.68}, "O": {"coordination": 3.4, "bond_A": 2.123, "bader_charge_e": -1.34}}, "mean_anion_shifts_from_fluorite_A": {"tetragonal_along_a": 0.352, "polar_along_c": 0.31, "antipolar_along_c": 0.302}, "mean_stress_in_the_plane_GPa": -13.3}, "r²SCAN": {"a_b_c_A": [5.214, 5.021, 5.051], "angles_deg": [87.7, 87.9, 87.9]}, "PBEsol": {"a_b_c_A": [5.187, 5.001, 5.024], "angles_deg": [87.7, 87.9, 87.9]}, "LDA": {"a_b_c_A": [5.145, 4.966, 4.983], "angles_deg": [87.7, 87.9, 87.9]}, "gap_eV": {"r²SCAN+rVV10": 4.46, "r²SCAN": 4.45, "PBEsol": 3.91, "LDA": 3.95, "HSE06": 5.58}}, "monoclinic (P2₁/c)": {"search": "PET-MAD relaxed 2 starts, of which 0 kept this phase, and r²SCAN+rVV10 refined 1.", "r²SCAN+rVV10": {"a_b_c_A": [5.106, 5.124, 5.261], "angles_deg": [84.1, 86.5, 87.7], "volume_per_cation_site_A3": 34.14, "by_element": {"Zr": {"coordination": 6.6, "bond_A": 2.125, "bader_charge_e": 2.68}, "O": {"coordination": 3.3, "bond_A": 2.125, "bader_charge_e": -1.34}}, "mean_stress_in_the_plane_GPa": -7.6}, "LDA": {"a_b_c_A": [5.056, 5.079, 5.193], "angles_deg": [84.3, 86.6, 87.6]}, "gap_eV": {"r²SCAN+rVV10": 4.43, "LDA": 3.93, "HSE06": 5.53}, "last_filled_and_first_empty_levels'_shifts_from_the_polar_phase_eV": {"HSE06": [-0.06, -0.11]}}, "antipolar orthorhombic (Pbca)": {"search": "PET-MAD relaxed 2 starts, of which 2 kept this phase, and r²SCAN+rVV10 refined 2.", "r²SCAN+rVV10": {"a_b_c_A": [5.201, 5.024, 4.994], "angles_deg": [88.0, 88.3, 87.8], "volume_per_cation_site_A3": 32.56, "by_element": {"Zr": {"coordination": 6.8, "bond_A": 2.127, "bader_charge_e": 2.68}, "O": {"coordination": 3.4, "bond_A": 2.126, "bader_charge_e": -1.34}}, "mean_stress_in_the_plane_GPa": -12.6}, "r²SCAN": {"a_b_c_A": [5.213, 5.038, 5.007], "angles_deg": [88.0, 88.4, 87.8]}, "PBEsol": {"a_b_c_A": [5.189, 5.014, 4.983], "angles_deg": [88.0, 88.3, 87.7]}, "LDA": {"a_b_c_A": [5.149, 4.974, 4.947], "angles_deg": [88.0, 88.2, 87.8]}, "gap_eV": {"r²SCAN+rVV10": 4.4, "r²SCAN": 4.38, "PBEsol": 3.83, "LDA": 3.86, "HSE06": 5.52}, "last_filled_and_first_empty_levels'_shifts_from_the_polar_phase_eV": {"HSE06": [-0.1, -0.16]}}, "tetragonal (P4₂/nmc)": {"search": "PET-MAD relaxed 3 starts, of which 3 kept this phase, and r²SCAN+rVV10 refined 1.", "r²SCAN+rVV10": {"a_b_c_A": [5.149, 5.129, 5.345], "angles_deg": [83.2, 85.2, 87.2], "volume_per_cation_site_A3": 34.89, "by_element": {"Zr": {"coordination": 6.1, "bond_A": 2.127, "bader_charge_e": 2.68}, "O": {"coordination": 3.1, "bond_A": 2.13, "bader_charge_e": -1.34}}, "mean_stress_in_the_plane_GPa": 1.7}, "r²SCAN": {"a_b_c_A": [5.173, 5.156, 5.401], "angles_deg": [82.7, 84.7, 86.9]}, "PBEsol": {"a_b_c_A": [5.152, 5.131, 5.361], "angles_deg": [82.8, 84.7, 86.9]}, "LDA": {"a_b_c_A": [5.046, 5.022, 5.118], "angles_deg": [85.6, 87.5, 88.4]}, "gap_eV": {"r²SCAN+rVV10": 4.74, "r²SCAN": 4.76, "PBEsol": 4.19, "LDA": 3.97, "HSE06": 5.86}, "last_filled_and_first_empty_levels'_shifts_from_the_polar_phase_eV": {"HSE06": [-0.27, 0.0]}}, "best-oriented polar": {"search": "PET-MAD relaxed 4 starts, of which 4 kept this phase, and r²SCAN+rVV10 refined 2.", "r²SCAN+rVV10": {"a_b_c_A": [5.199, 5.029, 5.017], "angles_deg": [87.7, 88.1, 87.7], "volume_per_cation_site_A3": 32.72, "by_element": {"Zr": {"coordination": 6.7, "bond_A": 2.124, "bader_charge_e": 2.68}, "O": {"coordination": 3.4, "bond_A": 2.123, "bader_charge_e": -1.34}}, "mean_stress_in_the_plane_GPa": -13.2}, "r²SCAN": {"a_b_c_A": [5.214, 5.045, 5.029], "angles_deg": [87.6, 88.1, 87.7]}, "PBEsol": {"a_b_c_A": [5.187, 5.019, 5.007], "angles_deg": [87.6, 88.0, 87.7]}, "LDA": {"a_b_c_A": [5.145, 4.979, 4.971], "angles_deg": [87.7, 88.0, 87.8]}, "gap_eV": {"r²SCAN+rVV10": 4.47, "r²SCAN": 4.46, "PBEsol": 3.92, "LDA": 3.95, "HSE06": 5.59}, "last_filled_and_first_empty_levels'_shifts_from_the_polar_phase_eV": {"HSE06": [0.0, 0.01]}}, "non-polar orthorhombic (Pbcn)": {"not_found": "It wasn't found without stress, so it wasn't tried as a film."}}, "r²SCAN+rVV10_structure_of_the_polar_phase": {"cell_A": [[10.395, 0.198, 0.205], [0.169, 10.017, 0.205], [0.169, 0.198, 10.065]], "fractional_positions": {"Zr": "0.0145 0.0068 0.0010; 0.0145 0.0068 0.5010; 0.9840 0.2420 0.2482; 0.9840 0.2420 0.7482; 0.0145 0.5068 0.0010; 0.0145 0.5068 0.5010; 0.9840 0.7420 0.2482; 0.9840 0.7420 0.7482; 0.2352 0.0113 0.2513; 0.2352 0.0113 0.7513; 0.2663 0.2400 0.9995; 0.2663 0.2400 0.4995; 0.2352 0.5113 0.2513; 0.2352 0.5113 0.7513; 0.2663 0.7400 0.9995; 0.2663 0.7400 0.4995; 0.5145 0.0068 0.0010; 0.5145 0.0068 0.5010; 0.4840 0.2420 0.2482; 0.4840 0.2420 0.7482; 0.5145 0.5068 0.0010; 0.5145 0.5068 0.5010; 0.4840 0.7420 0.2482; 0.4840 0.7420 0.7482; 0.7352 0.0113 0.2513; 0.7352 0.0113 0.7513; 0.7663 0.2400 0.9995; 0.7663 0.2400 0.4995; 0.7352 0.5113 0.2513; 0.7352 0.5113 0.7513; 0.7663 0.7400 0.9995; 0.7663 0.7400 0.4995", "O": "0.1303 0.1462 0.1245; 0.1182 0.1483 0.3760; 0.1303 0.1462 0.6245; 0.1182 0.1483 0.8760; 0.0653 0.4149 0.1882; 0.1864 0.4140 0.4355; 0.0653 0.4149 0.6882; 0.1864 0.4140 0.9355; 0.1303 0.6462 0.1245; 0.1182 0.6483 0.3760; 0.1303 0.6462 0.6245; 0.1182 0.6483 0.8760; 0.0653 0.9149 0.1882; 0.1864 0.9140 0.4355; 0.0653 0.9149 0.6882; 0.1864 0.9140 0.9355; 0.3818 0.1060 0.1270; 0.3682 0.1045 0.3757; 0.3818 0.1060 0.6270; 0.3682 0.1045 0.8757; 0.3133 0.3383 0.1839; 0.4371 0.3380 0.4356; 0.3133 0.3383 0.6839; 0.4371 0.3380 0.9356; 0.3818 0.6060 0.1270; 0.3682 0.6045 0.3757; 0.3818 0.6060 0.6270; 0.3682 0.6045 0.8757; 0.3133 0.8384 0.1839; 0.4371 0.8380 0.4356; 0.3133 0.8383 0.6839; 0.4371 0.8380 0.9356; 0.6303 0.1462 0.1245; 0.6182 0.1483 0.3760; 0.6303 0.1462 0.6245; 0.6182 0.1483 0.8760; 0.5653 0.4149 0.1882; 0.6864 0.4140 0.4355; 0.5653 0.4149 0.6882; 0.6864 0.4140 0.9355; 0.6303 0.6462 0.1245; 0.6182 0.6483 0.3760; 0.6303 0.6462 0.6245; 0.6182 0.6483 0.8760; 0.5653 0.9149 0.1882; 0.6864 0.9140 0.4355; 0.5653 0.9149 0.6882; 0.6864 0.9140 0.9355; 0.8818 0.1060 0.1270; 0.8682 0.1045 0.3757; 0.8818 0.1060 0.6270; 0.8682 0.1045 0.8757; 0.8133 0.3383 0.1839; 0.9371 0.3380 0.4356; 0.8133 0.3383 0.6839; 0.9371 0.3380 0.9356; 0.8818 0.6060 0.1270; 0.8682 0.6045 0.3757; 0.8818 0.6060 0.6270; 0.8682 0.6045 0.8757; 0.8133 0.8383 0.1839; 0.9371 0.8380 0.4356; 0.8133 0.8383 0.6839; 0.9371 0.8380 0.9356"}}, "notes_on_the_results": {"doubts": ["In r²SCAN, the monoclinic phase relaxed to a structure nearer to the tetragonal phase. It ended 0.25 Å rms from the pure tetragonal phase, with 0 atoms over 0.7 Å from its sites, and 47% of the way to the monoclinic phase.", "In PBEsol, the monoclinic phase relaxed to a structure nearer to the tetragonal phase. It ended 0.15 Å rms from the pure tetragonal phase, with 0 atoms over 0.7 Å from its sites, and 11% of the way to the monoclinic phase.", "The cell that is listed as tetragonal is so only on average. It has distorted with the cell's own period, and only 0% of the Hf and Zr that could have eight bonds keep them. An undistorted tetragonal phase would lie higher."]}, "run_times": ["one phase's search with PET-MAD, and its r²SCAN+rVV10 relaxations in our DFT code, 5 runs (96 atoms): 53 to 155 s each on 4 vCPUs (AMD EPYC).", "tighter r²SCAN+rVV10 relaxations of the phases in our DFT code, 6 runs (96 atoms): 41 to 97 s each on 8 vCPUs (AMD EPYC).", "one phase's r²SCAN+rVV10 relaxations in our DFT code as a clamped film, with starts and steps from PET-MAD, 5 runs (96 atoms): 76 to 209 s each on 4 vCPUs (AMD EPYC).", "r²SCAN+rVV10 single points in our DFT code, with a search for lower electronic states and Bader charges (96 atoms): 505 s on 16 vCPUs (AMD EPYC).", "the phases, bands and saddle relaxed again in r²SCAN, in our DFT code, with steps from PET-MAD (96 atoms): 1,146 s on 8 vCPUs (AMD EPYC).", "tighter r²SCAN relaxations of the phases in our DFT code (96 atoms): 158 s on 8 vCPUs (AMD EPYC).", "r²SCAN single points in our DFT code, with a search for lower electronic states (96 atoms): 195 s on 16 vCPUs (AMD EPYC).", "the phases, bands and saddle relaxed again in PBEsol, in our DFT code, with steps from PET-MAD (96 atoms): 969 s on 8 vCPUs (AMD EPYC).", "tighter PBEsol relaxations of the phases in our DFT code (96 atoms): 127 s on 8 vCPUs (AMD EPYC).", "PBEsol single points in our DFT code, with a search for lower electronic states (96 atoms): 50 s on 16 vCPUs (AMD EPYC).", "the phases, bands and saddle relaxed again in LDA, in our DFT code, with steps from PET-MAD (96 atoms): 1,045 s on 8 vCPUs (AMD EPYC).", "tighter LDA relaxations of the phases in our DFT code (96 atoms): 230 s on 8 vCPUs (AMD EPYC).", "LDA single points in our DFT code, with a search for lower electronic states (96 atoms): 86 s on 16 vCPUs (AMD EPYC).", "HSE06 single points in our DFT code, with a search for lower electronic states (96 atoms): 54 s on one H200.", "HSE06 single points in our DFT code, with a search for lower electronic states, 2 runs (96 atoms): 17 to 28 s each on one H100."]}